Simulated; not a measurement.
{"step": "CHCHCHC* → CHCHCH* + C*", "face": "C54-TiSi₂(111)", "about": "Part of a network of reactions for the thermal atomic layer deposition of TiSi2 on itself. The slab was cut from the crystal at rev-vdW-DF2's lattice (a = 4.805, b = 8.267, c = 8.541 Å), and is 6.9 Å thick, with its lowest 42% of atoms held and Si outermost. In rev-vdW-DF2 it had the lowest surface energy of 26 endings of 9 low-index faces that aren't polar, each in its smallest cell, at chemical potentials midway between those of the film's equilibria with its two neighbouring solids. In rev-vdW-DF2's tests of this slab with Cl, CO and an adatom, a finer k-mesh than the energies' moved an energy of adsorption by up to 0.01 eV (1.1%), a wider cell (where the site was the same) by 0.006 eV (0.5%), and more held layers by 0.04 eV (3.5%), where the percentages are of those energies' mean size. The film is taken to be this form of the crystal, though it may grow in another, or be amorphous.", "method": "Plane-wave PAW DFT in our DFT code. rev-vdW-DF2 made the structures and vibrations, from starts that learned potentials proposed, and r²SCAN+rVV10, optB88-vdW and RPBE are single points on those structures. optB88-vdW is close kin to rev-vdW-DF2, so their agreement shows little, and RPBE has no dispersion, so it binds large fragments too weakly. A star marks what is adsorbed. Each fragment is alone in its cell on a clean face, where a film that grows is crowded and rough. Energies are electronic, with no zero-point energy unless they say so. The slab is Ti24Si48, with its lowest 30 atoms held, in a cell of 1.36 nm² by 22.5 Å, with a dipole correction. Its k-mesh is 2×2 shifted for structures and 3×3 for energies, which are extrapolated from a Gaussian smearing of 0.2 eV. Each energy had a search for lower electronic states. rev-vdW-DF2's also tested for a magnet, and the other methods have spin only where it found one. Wavenumbers are with the slab held still, so by the reduced mass the stretch of a bond to one of its atoms is too low, by up to about half where that atom is much the lighter. Reactants and products are each at their lowest found, and apart, from runs that aren't among those timed here. Atoms count as bonded within 1.22 times the sum of their covalent radii plus 0.1 Å, and hollows of different stacking aren't told apart.", "search": "The learned potential PET-MAD began 18 scans and 40 guesses with the bonds half made, and refined the lowest, which it also tried at 24 other places. Another learned potential climbed from 32 copies of the lowest tops. DFT tried 2 of the lowest paths, and a lower one may exist. Moves between sites and conformers are taken to be faster than the step. One calculator jumped between all these structures, which is the likely cause of any warning on its trajectory's energy.", "known_errors": ["Against 15 barriers of small molecules on Ru, Rh, Ir and NiAl, derived from measurements (three are those of functionals that match molecular beams, one of them RPBE), the mean absolute error was 0.41 eV (46% of the mean size) in rev-vdW-DF2, 0.50 (55%) in r²SCAN+rVV10, 0.35 (39%) in optB88-vdW and 0.16 (18%) in RPBE. On average rev-vdW-DF2 put the 7 from the gas 0.56 eV (77%) too low, the 5 splittings on the surface 0.29 eV (31%) too low and the 3 recombinations 0.28 eV (22%) too high. In rev-vdW-DF2, 29 differences between them of over 0.2 eV (0.87 on average) were 58% off, and 86% had the right sign. So rev-vdW-DF2 missed our pass mark (0.2 eV and 25%, with differences under 50% off and 85% right in sign). RPBE met it. Trends between faces are barely tested. No measured case had a halogen, a precursor or a large ligand, or was on Mo or a silicide.", "A random 162 steps were searched again on PET-MAD alone, about three times as hard and from another seed. In rev-vdW-DF2 its top was over 0.1 eV lower (about 14% of a typical barrier) in 24, and that much higher in 11. Only 10 of the lower ones were converged saddles that lead to the products, and those were at most 0.5 eV lower.", "As a test of the program alone, VASP made r²SCAN+rVV10 single points on the same structures for 1099 steps of smaller fragments without spin. Its barriers differed from our DFT code's by a mean 0.004 eV (0.6% of their mean size), and by at most 0.03."], "outcome": "The top is a saddle that was converged on DFT's forces, with a negative curvature along its mode. DFT relaxations from its two sides gave the structures before and after it. Those could stop at 0.05 eV/Å, so either may be a shelf and no true minimum.", "top_above_the_reactants_eV": {"rev-vdW-DF2": 1.39, "r²SCAN+rVV10": 1.48, "optB88-vdW": 1.29, "RPBE": 1.42, "range": "0.19 eV, 14% of their mean size (0.19 eV without RPBE)"}, "reaction_energy_eV": {"rev-vdW-DF2": -0.16, "r²SCAN+rVV10": -0.15, "optB88-vdW": -0.19, "RPBE": -0.07, "range": "0.12 eV, 84% of their mean size (0.04 eV without RPBE)", "signs": "agree"}, "rates": {"about": "By transition-state theory, at kT/h over the highest in free energy of the top and the two sides, with no tunnelling, diffusion or count of equivalent paths. Where two fragments meet, a constant is per site, and is to be multiplied by both coverages. The adsorbate's atoms vibrate harmonically on a rigid slab, with imaginary modes and those under 50 cm⁻¹ raised to that, which understates the entropy of what is loosely bound.", "°C": [200, 300, 400], "forward": {"rev-vdW-DF2_zero_point_change_to_the_top_eV": -0.11, "rev-vdW-DF2_prefactor_over_the_top_at_300_°C_per_s": "1.3e+13", "log10_rate_constant_per_s": {"rev-vdW-DF2": [-0.6, 1.9, 3.6], "r²SCAN+rVV10": [-1.5, 1.1, 3.0], "optB88-vdW": [0.5, 2.7, 4.4], "RPBE": [-0.9, 1.6, 3.4], "range": [2.0, 1.6, 1.4], "range_without_RPBE": [2.0, 1.6, 1.4]}}, "backward": {"rev-vdW-DF2_zero_point_change_to_the_top_eV": -0.06, "rev-vdW-DF2_prefactor_over_the_top_at_300_°C_per_s": "1.0e+13", "log10_rate_constant_per_s": {"rev-vdW-DF2": [-2.9, -0.1, 1.9], "r²SCAN+rVV10": [-3.7, -0.8, 1.3], "optB88-vdW": [-2.2, 0.5, 2.4], "RPBE": [-2.3, 0.4, 2.4], "range": [1.5, 1.3, 1.1], "range_without_RPBE": [1.5, 1.3, 1.1]}}}, "in_rev-vdW-DF2": {"apart": {"CHCHCHC*": "C to 2 Si and 1 Ti; C to 1 Ti (×2); C to 1 Si and 1 Ti", "CHCHCH*": "C to 1 Si and 1 Ti (×2); C to 1 Ti", "C*": "C to 3 Si and 2 Ti"}, "along_the_path": {"before": {"eV_against_the_top_on_the_structures_mesh": -1.19, "parting_C1–C2_Å": 1.47, "bonded": "C to 2 Si and 2 Ti; C to 1 Si and 1 Ti"}, "top": {"eV_against_the_top_on_the_structures_mesh": 0.0, "parting_C1–C2_Å": 2.34, "bonded": "C to 2 Si and 2 Ti; C to 1 Si; C to 1 Si and 1 Ti"}, "after": {"eV_against_the_top_on_the_structures_mesh": 0.0, "parting_C1–C2_Å": 2.47, "bonded": "C to 2 Si and 2 Ti; C to 1 Si; C to 1 Si and 1 Ti"}}, "at_the_top": {"bonds_to_the_slab_Å": {"C1–Si(s)": [1.84, 1.88], "C1–Ti(s)": [2.02, 2.06], "C2–Si(s)": [1.89], "C6–Si(s)": [1.84], "C6–Ti(s)": [2.36]}, "own_bonds_Å": {"C2–H3": 1.09, "C2–C4": 1.38, "C4–H5": 1.1, "C4–C6": 1.43, "C6–H7": 1.11}, "bader_charge_e": -3.62, "bader_charges_e": {"C1": -2.04, "C2": -0.67, "H3": 0.04, "C4": 0.0, "H5": 0.03, "C6": -1.01, "H7": 0.02}, "work_function_eV": {"clean": 4.68, "with_it": 4.49}, "d_band_centre_of_the_bonded_atoms_when_clean_eV": 1.1, "largest_move_of_a_slab_atom_Å": 0.71, "wavenumbers_cm-1": "94 149 204 325 406 458 521 545 579 686 721 771 898 1005 1078 1201 1280 1402 2910 3006 3055", "structure_Å": "C1 0.00 0.00 -0.20; C2 0.61 -1.18 1.73; H3 -0.20 -0.92 2.42; C4 1.90 -0.76 2.00; H5 2.09 -0.24 2.95; C6 2.99 -0.93 1.10; H7 3.99 -0.66 1.50; Ti(s) 1.16 0.60 -1.80; Ti(s) -1.84 -0.22 -1.00; Si(s) 0.18 -1.85 0.01; Si(s) -0.36 1.77 0.17; Ti(s) 4.04 -0.21 -0.88; Si(s) 2.82 -2.43 0.04"}}, "doubts": ["Some of these results are doubtful; see the notes after them."], "notes_on_the_results": {"doubts": ["CHCHCHC* moves an atom of the slab by 0.76 Å, so it doesn't simply lie on the face as that was cut.", "C* moves an atom of the slab by 1.31 Å, so it doesn't simply lie on the face as that was cut.", "On a rigid slab the saddle has no imaginary mode, so its lowest one is left out of the rates."]}, "run_times": ["a search for a fragment's poses with the learned potential PET-MAD (79 atoms): 544 s on 16 vCPUs (AMD EPYC).", "a search for a step's saddles with the learned potential PET-MAD (79 atoms): 762 s on 16 vCPUs (AMD EPYC).", "rev-vdW-DF2 search for a saddle and its ends in our DFT code, with the learned potential PET-MAD choosing the steps (79 atoms): 606 s on 16 vCPUs (AMD EPYC).", "rev-vdW-DF2 relaxation of a slab in our DFT code (72 atoms): 25 s on 16 vCPUs (AMD EPYC).", "rev-vdW-DF2 single point on a slab in our DFT code, with a search for lower electronic states, 3 runs (72 to 79 atoms): 15 to 279 s each on 16 vCPUs (AMD EPYC).", "r²SCAN+rVV10 single point on a slab in our DFT code, with a search for lower electronic states, 2 runs (72 to 79 atoms): 68 to 167 s each on 16 vCPUs (AMD EPYC).", "optB88-vdW single point on a slab in our DFT code, with a search for lower electronic states, 2 runs (72 to 79 atoms): 23 to 44 s each on 16 vCPUs (AMD EPYC).", "RPBE single point on a slab in our DFT code, with a search for lower electronic states, 2 runs (72 to 79 atoms): 31 to 60 s each on 16 vCPUs (AMD EPYC, Intel Xeon).", "searches for saddles and their ends with a learned potential, and not DFT (79 atoms): 38 s on one shared H100.", "rev-vdW-DF2 force constants of an adsorbate by finite differences in our DFT code, 2 runs (79 atoms): 295 to 392 s each on 16 vCPUs (AMD EPYC, Intel Xeon)."]}